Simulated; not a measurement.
{"material": "amorphous Al₀.₇Si₀.₃O₁.₆₅ on GaN", "family": "amorphous insulators on GaN and silicon carbide", "design": {"channel": "GaN", "host": "Al", "guest": "Si", "share": 0.3, "nitrogen": 0}, "what": "one cell of amorphous Al₀.₇Si₀.₃O₁.₆₅", "formula": "Al32O76Si14", "method": "Quenched from the melt with the learned potential PET-MAD, which also gave the vibrations, and relaxed with its cell in r²SCAN (our DFT code). The gap with vibrations is from one snapshot, so its difference from the gap at rest is noisy. A gap is at Γ. It passes over one filled level for every 20 anions, and up to as many empty ones that are spread over fewer than ten atoms. Our DFT code is version 0.2.0, and VASP is version 6.6.1, in our patched build r10. PET-MAD gives forces in two ways, as the gradient of its energy and by a quicker direct prediction, which needn't agree with it. This cell was quenched with the gradient, and the glasses in the method's own check against measurements with the direct forces. The optical permittivity is from r²SCAN in VASP.", "check_against_measurements": {"summary": "Barriers for holes were compared with 18 photoemission values from three groups, mostly of simple oxides on GaN. A change of insulator within one group's values was 0.63 eV off, against 1.03 eV for predicting no change, but among the metal oxides alone it was hardly better than predicting no change. Barriers for electrons failed the same check (1.6 eV off, no better than no change), and oxynitrides, the interface's own dipole and the other properties are unchecked.", "properties": {"barrier for holes": {"bar": "missed, with an error in a change of 0.63 eV, where 0.5 was allowed and predicting no change gives 1.03", "least_change_taken_as_resolved": "0.65 eV"}}, "failed": {"barrier for electrons": "an error in a change of 1.63 eV, against a bar of 0.50 and 1.60 for predicting no change"}}, "known_limit": "Against 12 measured cases on GaN and SiC, ten of this method's conduction edges were within about 0.8 eV, as often high as low. MgO's was about 3 eV too low, and that of an oxide of Al and Ti 1.5 eV too high. So a change in the barrier for electrons between insulators was no better than predicting none.", "caveats": ["By our own rule, a cell is partly crystallised if its cations' strongest Bragg peak is over half a perfect crystal's. Glassy ones have 0.15 to 0.4 of it, and some lie between.", "The hybrid's gaps of these glasses can miss those of real films by about 2 eV either way. Silica's is 9.9 eV against a measured 8.9 (Afanas'ev and Stesmans, 2000), and MgO's barriers on GaN are 2.3 eV for holes and 0.1 for electrons, against a measured 1.2 and 2.8 (Supardan and colleagues, 2019)."], "quench_ps": 13.8, "partly_crystallised": false, "density_g_cm3": 2.526, "optical_permittivity_zz": 2.371, "gap_ev": {"r2scan": 4.89, "hse06": 5.997, "dielectric_dependent_pbe0": 8.481, "dielectric_dependent_pbe0_with_vibrations": 8.183}, "cations": {"Al": {"anions_around": 4.25, "median_bond_angstrom": 1.785}, "Si": {"anions_around": 4.0, "median_bond_angstrom": 1.615}}, "largest_force_left_ev_angstrom": 0.055, "structure_from_learned_potential": {"lattice_angstrom": [[11.782, 0.0, 0.0], [0.0, 11.782, 0.0], [0.0, 0.0, 11.782]], "sites_fractional": [["O", 0.3286, 0.1953, 0.8301], ["O", 0.9605, 0.0499, 0.6922], ["O", 0.2597, 0.7686, 0.1553], ["Si", 0.6131, 0.2814, 0.4014], ["Si", 0.0105, 0.5746, 0.9988], ["Al", 0.0354, 0.4042, 0.3216], ["Al", 0.5119, 0.898, 0.9487], ["O", 0.3719, 0.431, 0.3488], ["O", 0.1419, 0.9459, 0.5674], ["O", 0.6591, 0.8733, 0.9326], ["Al", 0.6443, 0.106, 0.7218], ["Al", 0.3382, 0.4905, 0.6892], ["Si", 0.5422, 0.891, 0.6167], ["Si", 0.7712, 0.5332, 0.787], ["O", 0.4557, 0.4172, 0.6261], ["O", 0.4907, 0.6214, 0.4774], ["Al", 0.9066, 0.7231, 0.7997], ["O", 0.6545, 0.4874, 0.7383], ["Al", 0.7237, 0.2026, 0.9623], ["O", 0.9364, 0.0421, 0.4442], ["O", 0.9349, 0.5043, 0.2987], ["Al", 0.5029, 0.4306, 0.2637], ["Al", 0.8714, 0.3152, 0.4871], ["O", 0.1613, 0.8778, 0.3298], ["Al", 0.2499, 0.7596, 0.2993], ["Al", 0.1438, 0.9586, 0.9881], ["Al", 0.171, 0.5841, 0.4857], ["Si", 0.3139, 0.3287, 0.8608], ["O", 0.9962, 0.8246, 0.4727], ["O", 0.3059, 0.5452, 0.5508], ["O", 0.8626, 0.8695, 0.838], ["O", 0.8701, 0.2269, 0.9734], ["Al", 0.5228, 0.4236, 0.9828], ["O", 0.7801, 0.869, 0.4554], ["O", 0.0114, 0.2678, 0.7901], ["O", 0.5683, 0.4129, 0.4199], ["O", 0.3064, 0.03, 0.2052], ["Al", 0.9708, 0.1398, 0.3321], ["O", 0.3267, 0.6595, 0.9738], ["O", 0.8982, 0.1243, 0.2063], ["O", 0.9067, 0.6049, 0.0825], ["O", 0.0293, 0.433, 0.9868], ["Al", 0.5589, 0.2441, 0.1182], ["Al", 0.4763, 0.0736, 0.522], ["Al", 0.2372, 0.4726, 0.3082], ["Al", 0.3696, 0.7142, 0.5252], ["O", 0.3299, 0.0705, 0.5385], ["Si", 0.5079, 0.6801, 0.3472], ["O", 0.7529, 0.664, 0.8434], ["O", 0.8444, 0.0067, 0.0435], ["O", 0.261, 0.3529, 0.983], ["O", 0.4611, 0.0078, 0.865], ["O", 0.5874, 0.2877, 0.2634], ["O", 0.4495, 0.3765, 0.8557], ["Al", 0.9684, 0.1124, 0.0624], ["O", 0.8457, 0.6581, 0.4863], ["Al", 0.5542, 0.3759, 0.7317], ["Al", 0.4454, 0.4736, 0.4856], ["Si", 0.0176, 0.1831, 0.6871], ["O", 0.7431, 0.2688, 0.4379], ["O", 0.8662, 0.6004, 0.6964], ["O", 0.1674, 0.8176, 0.9597], ["O", 0.0473, 0.6203, 0.5687], ["O", 0.5324, 0.1899, 0.4597], ["O", 0.6097, 0.7652, 0.3338], ["Al", 0.6447, 0.7672, 0.824], ["O", 0.921, 0.2169, 0.5895], ["O", 0.8401, 0.4397, 0.8552], ["O", 0.7137, 0.0869, 0.8594], ["O", 0.08, 0.9972, 0.1157], ["O", 0.0171, 0.8056, 0.7162], ["O", 0.1067, 0.0799, 0.3394], ["Si", 0.9155, 0.5746, 0.5672], ["O", 0.6386, 0.8284, 0.6899], ["O", 0.4974, 0.7643, 0.8722], ["O", 0.2184, 0.7319, 0.5311], ["Al", 0.7765, 0.9621, 0.921], ["Al", 0.0912, 0.7862, 0.5868], ["O", 0.1468, 0.4009, 0.2098], ["O", 0.8882, 0.7497, 0.2896], ["Al", 0.9062, 0.622, 0.2249], ["O", 0.6762, 0.1472, 0.0948], ["O", 0.6107, 0.2455, 0.7256], ["O", 0.1387, 0.4458, 0.4236], ["O", 0.9913, 0.6385, 0.8818], ["O", 0.1431, 0.1586, 0.6361], ["Al", 0.8646, 0.0696, 0.5705], ["Al", 0.6585, 0.8979, 0.3751], ["O", 0.2519, 0.3967, 0.7598], ["Si", 0.3381, 0.0616, 0.85], ["Al", 0.0707, 0.9565, 0.4304], ["Al", 0.7672, 0.0566, 0.1695], ["Al", 0.1696, 0.997, 0.2338], ["O", 0.7331, 0.0575, 0.6176], ["O", 0.5542, 0.9408, 0.4815], ["O", 0.5287, 0.5651, 0.948], ["Si", 0.382, 0.0385, 0.0949], ["Al", 0.9397, 0.3375, 0.9007], ["O", 0.0451, 0.0152, 0.8966], ["O", 0.3888, 0.6032, 0.7666], ["Al", 0.138, 0.3459, 0.0645], ["O", 0.6919, 0.9923, 0.2721], ["O", 0.8988, 0.4451, 0.5426], ["O", 0.385, 0.7542, 0.3684], ["O", 0.4579, 0.926, 0.0792], ["O", 0.5121, 0.5802, 0.2561], ["Al", 0.9882, 0.938, 0.7874], ["Si", 0.4312, 0.6412, 0.8898], ["O", 0.2814, 0.0319, 0.9792], ["O", 0.6272, 0.3157, 0.9845], ["O", 0.4287, 0.8163, 0.6123], ["Si", 0.2201, 0.718, 0.0363], ["O", 0.5224, 0.0251, 0.6624], ["O", 0.9679, 0.2827, 0.3733], ["Si", 0.8723, 0.7776, 0.423], ["Si", 0.2256, 0.0467, 0.6211], ["O", 0.2622, 0.0037, 0.7489], ["O", 0.4801, 0.3883, 0.1202], ["O", 0.4448, 0.1567, 0.0825], ["O", 0.0721, 0.2184, 0.0656], ["O", 0.2061, 0.6195, 0.3356], ["O", 0.1283, 0.6156, 0.0586]]}, "structure_after_r2scan": {"lattice_angstrom": [[11.79, 0.099, -0.102], [0.099, 11.65, -0.092], [-0.102, -0.092, 11.836]], "sites_fractional": [["O", 0.3268, 0.1963, 0.8295], ["O", 0.9598, 0.0479, 0.688], ["O", 0.2658, 0.7637, 0.1556], ["Si", 0.613, 0.2775, 0.401], ["Si", 0.013, 0.5761, 0.9981], ["Al", 0.0342, 0.4053, 0.3195], ["Al", 0.5134, 0.8985, 0.9507], ["O", 0.3735, 0.4295, 0.3488], ["O", 0.1436, 0.9467, 0.5655], ["O", 0.6603, 0.872, 0.9343], ["Al", 0.6475, 0.1069, 0.7227], ["Al", 0.3374, 0.4892, 0.6873], ["Si", 0.5415, 0.8927, 0.618], ["Si", 0.7713, 0.5334, 0.7838], ["O", 0.455, 0.4126, 0.6262], ["O", 0.4921, 0.6206, 0.4821], ["Al", 0.9086, 0.7216, 0.7974], ["O", 0.6533, 0.4907, 0.7335], ["Al", 0.7223, 0.2006, 0.9636], ["O", 0.9377, 0.0435, 0.4407], ["O", 0.9359, 0.5098, 0.2953], ["Al", 0.5027, 0.4299, 0.2653], ["Al", 0.8706, 0.314, 0.4836], ["O", 0.1626, 0.8761, 0.3277], ["Al", 0.2518, 0.7563, 0.2981], ["Al", 0.1439, 0.9591, 0.9869], ["Al", 0.1708, 0.5836, 0.4847], ["Si", 0.3117, 0.3317, 0.8602], ["O", 0.9977, 0.8255, 0.471], ["O", 0.3074, 0.5432, 0.5489], ["O", 0.8631, 0.8685, 0.8356], ["O", 0.8679, 0.226, 0.976], ["Al", 0.5214, 0.4242, 0.985], ["O", 0.7815, 0.8781, 0.461], ["O", 0.0075, 0.2648, 0.7924], ["O", 0.5706, 0.4112, 0.4226], ["O", 0.305, 0.0314, 0.2038], ["Al", 0.9712, 0.1403, 0.331], ["O", 0.3306, 0.6542, 0.9723], ["O", 0.8976, 0.125, 0.2053], ["O", 0.9115, 0.6138, 0.0811], ["O", 0.0261, 0.4322, 0.9885], ["Al", 0.558, 0.2433, 0.1177], ["Al", 0.4745, 0.077, 0.5256], ["Al", 0.2368, 0.4687, 0.3083], ["Al", 0.369, 0.714, 0.5278], ["O", 0.3289, 0.0747, 0.543], ["Si", 0.5097, 0.6803, 0.354], ["O", 0.7547, 0.6644, 0.8426], ["O", 0.8456, 0.0026, 0.0452], ["O", 0.258, 0.3548, 0.9816], ["O", 0.4606, 0.0079, 0.8669], ["O", 0.5853, 0.2845, 0.2638], ["O", 0.4472, 0.3782, 0.8567], ["Al", 0.9672, 0.1113, 0.0625], ["O", 0.8438, 0.6639, 0.4873], ["Al", 0.5541, 0.3786, 0.7343], ["Al", 0.4466, 0.4715, 0.4872], ["Si", 0.0145, 0.1824, 0.6863], ["O", 0.7443, 0.2607, 0.434], ["O", 0.8663, 0.5994, 0.6945], ["O", 0.1729, 0.8168, 0.9597], ["O", 0.0465, 0.619, 0.5662], ["O", 0.531, 0.1894, 0.4592], ["O", 0.61, 0.7666, 0.3426], ["Al", 0.6443, 0.7666, 0.8236], ["O", 0.9194, 0.2172, 0.5874], ["O", 0.8382, 0.438, 0.8528], ["O", 0.7149, 0.0839, 0.86], ["O", 0.0803, 0.9946, 0.1148], ["O", 0.0177, 0.8047, 0.7148], ["O", 0.1077, 0.0804, 0.3387], ["Si", 0.9144, 0.5764, 0.5651], ["O", 0.6388, 0.8282, 0.6908], ["O", 0.498, 0.7646, 0.8715], ["O", 0.2179, 0.7306, 0.5335], ["Al", 0.7775, 0.9587, 0.9221], ["Al", 0.0912, 0.7872, 0.587], ["O", 0.1454, 0.398, 0.2092], ["O", 0.8817, 0.7557, 0.2904], ["Al", 0.9048, 0.628, 0.2226], ["O", 0.6752, 0.1434, 0.0936], ["O", 0.6142, 0.2479, 0.7333], ["O", 0.1393, 0.4442, 0.4215], ["O", 0.9941, 0.6368, 0.8802], ["O", 0.1409, 0.1606, 0.638], ["Al", 0.8622, 0.0673, 0.5651], ["Al", 0.658, 0.9026, 0.3789], ["O", 0.2501, 0.4001, 0.7585], ["Si", 0.3367, 0.0618, 0.8509], ["Al", 0.0728, 0.9564, 0.4282], ["Al", 0.768, 0.0535, 0.17], ["Al", 0.1704, 0.9958, 0.2333], ["O", 0.7332, 0.0607, 0.6167], ["O", 0.5525, 0.9431, 0.4841], ["O", 0.5337, 0.5648, 0.9464], ["Si", 0.3799, 0.0396, 0.0948], ["Al", 0.9369, 0.3352, 0.903], ["O", 0.042, 0.0152, 0.897], ["O", 0.391, 0.603, 0.764], ["Al", 0.1371, 0.3443, 0.0635], ["O", 0.6941, 0.9917, 0.2733], ["O", 0.8937, 0.4469, 0.5366], ["O", 0.3849, 0.7535, 0.3722], ["O", 0.4576, 0.9255, 0.0796], ["O", 0.5163, 0.5797, 0.2614], ["Al", 0.9859, 0.9383, 0.7857], ["Si", 0.434, 0.6409, 0.8879], ["O", 0.28, 0.0338, 0.9784], ["O", 0.6255, 0.3146, 0.9874], ["O", 0.428, 0.8195, 0.6129], ["Si", 0.2248, 0.715, 0.0354], ["O", 0.5232, 0.0289, 0.6652], ["O", 0.9667, 0.285, 0.3712], ["Si", 0.8713, 0.7826, 0.4243], ["Si", 0.2252, 0.0478, 0.6224], ["O", 0.2613, 0.0023, 0.7494], ["O", 0.4799, 0.3906, 0.1208], ["O", 0.442, 0.1583, 0.0838], ["O", 0.0716, 0.2162, 0.0633], ["O", 0.2061, 0.6179, 0.3357], ["O", 0.1335, 0.6132, 0.0557]]}, "run_times": ["r²SCAN and HSE06 on the channel's crystal in our DFT code (4 atoms): 11 s on 16 vCPUs (Intel Xeon).", "melt and quench of the insulator on the channel with PET-MAD, 10 runs (304 atoms): 1,506 to 1,748 s each on 16 vCPUs (AMD EPYC).", "r²SCAN relaxation of the stack in our DFT code, 10 runs (394 atoms): 277 to 868 s each on 16 vCPUs (AMD EPYC, Intel Xeon).", "melt, quench and vibrations of the glass with PET-MAD, on its energy's gradient, 6 runs (122 atoms): 3,114 to 6,176 s each on 4 vCPUs (AMD EPYC, Intel Xeon).", "r²SCAN relaxation of the glass in our DFT code, 6 runs (122 atoms): 150 to 490 s each on 16 vCPUs (AMD EPYC, Intel Xeon).", "levels of the glass in our DFT code, once with HSE06 and twice with dielectric-dependent PBE0, 6 runs (122 atoms): 171 to 415 s each on 16 vCPUs (AMD EPYC, Intel Xeon)."]}